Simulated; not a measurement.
{"formula": "CsAgTiTe3", "space_group": "P2_1/m", "property": "relaxed structure and formation energy", "method": {"name": "r²SCAN+rVV10", "program": "dft"}, "notes": ["A learned potential took the relaxation's first steps, and DFT finished it. No distortion of lower symmetry was looked for, except any that an order of spins or orbitals brings, so the crystal may be unstable against one.", "The values with spin–orbit coupling rest on a further run, with no atom moved. All the others leave it out.", "The hull is built from a list of measured and predicted phases of these elements, in the same method. Most of those were relaxed by a learned potential and then loosely by DFT, which in a few left the potential's cell as it was.", "In our tests the cohesive energies of 22 transition metals missed by 0.4 eV per atom on average, and a compound carries its elements' errors in proportion.", "A label such as Te1 counts that element's sites, in the structure's order.", "The formation energy is relative to bcc Cs, fcc Ag, ω-Ti (lower in r²SCAN+rVV10 than its usual form) and trigonal Te.", "Our list of phases has no other structure of this formula, so none was compared.", "Its two gaps alone don't show whether spin–orbit coupling has inverted the bands.", "r²SCAN+rVV10 puts Cu's and Ag's filled d levels too high, so such a compound's gap is typically 0.6 to 1.1 eV too narrow, and can close."], "caution": "Some of these results are doubtful; see the notes after them.", "values": {"formation_energy_eV_per_atom": -0.823, "energy_above_hull_meV_per_atom": 36, "cohesive_energy_eV_per_atom": 3.55, "band_gap_eV": 0.17, "gap_is_direct": false, "least_direct_gap_eV": 0.22, "density_g_per_cm3": 5.83, "volume_Å3_per_atom": 31.89, "magnetic_order": "none", "formation_energy_with_spin_orbit_eV_per_atom": -0.818, "band_gap_with_spin_orbit_eV": 0.1, "least_direct_gap_with_spin_orbit_eV": 0.14, "dimensions_of_bonding": 3, "is_polar": false, "nearest_neighbours_Å": {"Ti–Te": 2.71, "Ag–Te": 2.75, "Cs–Te": 3.76}, "neighbours": {"Cs": "8 Te at 3.76 to 4.16 Å and 2 Cs at 4.12 Å", "Ag": "4 Te (1 at 2.75, 2 at 2.84 and 1 at 2.88 Å), 2 Ag at 2.92 Å and 2 Ti at 3.30 Å [AgTe₄ tetrahedron, angles 93 to 119°]", "Ti": "6 Te (1 at 2.71, 2 at 2.82 and 3 at 2.85 Å) and 2 Ag at 3.30 Å [TiTe₆ octahedron, angles 77 to 108°]", "Te1": "3 Ti at 2.85 Å and 2 Cs at 3.76 Å", "Te2": "1 Ti at 2.71 Å, 3 Ag (2 at 2.84 and 1 at 2.88 Å) and 3 Cs (2 at 3.82 and 1 at 4.16 Å)", "Te3": "1 Ag at 2.75 Å, 2 Ti at 2.82 Å and 3 Cs (2 at 3.79 and 1 at 4.04 Å)"}, "lowest_mixture_of_other_formulas": [{"formula": "Cs2Ag2TiTe4", "space_group": "C222", "share_of_atoms": 0.75, "formation_energy_eV_per_atom": -0.869, "structure_is_from": "our own calculations"}, {"formula": "TiTe2", "space_group": "P-3m1", "share_of_atoms": 0.25, "formation_energy_eV_per_atom": -0.83, "structure_is_from": "the Materials Project"}], "energy_above_that_mixture_meV_per_atom": 36}, "structure": {"cell": {"a": 9.39, "b": 4.121, "c": 11.042, "beta": 116.4}, "sites": [["Cs", "2e", 0.0215, 0.25, 0.2762], ["Ag", "2e", 0.5345, 0.25, 0.6027], ["Ti", "2e", 0.466, 0.25, 0.1637], ["Te", "2e", 0.3514, 0.25, 0.8779], ["Te", "2e", 0.6862, 0.25, 0.4259], ["Te", "2e", 0.7543, 0.25, 0.8706]], "relaxed_in": "r²SCAN+rVV10", "before_relaxation": {"source": "a calculated one, made by putting other elements into a structure from the Materials Project or the Crystallography Open Database and relaxing it with the learned potential PET-OMat", "space_group": "P2_1/m", "cell": {"a": 9.662, "b": 4.141, "c": 11.13, "beta": 115.25}, "sites": [["Cs", "2e", 0.0183, 0.25, 0.271], ["Ag", "2e", 0.5319, 0.25, 0.6038], ["Ti", "2e", 0.4717, 0.25, 0.1679], ["Te", "2e", 0.3529, 0.25, 0.8808], ["Te", "2e", 0.6835, 0.25, 0.4264], ["Te", "2e", 0.7427, 0.25, 0.8666]]}}, "notes_on_the_results": {"notes": ["With a gap as narrow as this crystal's, r²SCAN+rVV10 can put the wrong valley lowest, as it does in Ge.", "Through its 4 Te, Ag shares edges with 2 Ag and 2 Ti, and corners with 2 Ag (Ag–Te–Ag 93°) and 1 Ti. Through its 6 Te, Ti shares edges with 2 Ag and 4 Ti, and a corner with 1 Ag. That count leaves out Cs.", "No moments survive from a start with parallel spins.", "The band gap is indirect, from Γ to the zone-boundary point k = (0, 0, 0.5). The least direct gap lies at a point near k = (0.03, 0, 0.07). Here k is in the reciprocal axes of the conventional cell."], "on_the_method": {"known_error": "On compounds with a large volume per atom in our tests, it missed measured formation enthalpies by 0.06 eV per atom and volumes by 1.7% on average. Its competing phases and elements may have used any of our builds. Put on one zero, their energies agreed within 0.13 meV per atom in nine of ten, but about one magnetic run in fifty ended in another state."}}, "run_times": {"relaxation_and_ground_state": ["The learned potential PET-MAD, first guess at the structure, which DFT may not use (12 atoms): 10 s on 4 vCPUs (AMD EPYC).", "r²SCAN+rVV10 single point, 4 runs (12 atoms): from 10 s (36 k-points) to 20 s (24 k-points, spin-polarised) on 4 vCPUs, summing to 63 s.", "r²SCAN+rVV10 single point, 2 runs (12 atoms): 15 s (120 k-points) and 18 s (128 k-points) on 16 vCPUs (Intel Xeon).", "r²SCAN+rVV10 relaxation (12 atoms, 63 k-points, 6 steps): 21 s on 16 vCPUs (Intel Xeon).", "r²SCAN+rVV10 single point with band energies, 3 runs (12 atoms, 60 k-points): from 6 s (bands at 22 k-points) to 25 s (bands at 118 k-points) on 16 vCPUs (Intel Xeon), summing to 45 s.", "r²SCAN+rVV10+SOC single point with band energies, 2 runs (12 atoms, 36 k-points): 16 s (bands at 13 k-points) and 26 s (with a search for the band edges over many further k-points) on 16 vCPUs (Intel Xeon).", "Together these used 42 vCPU-minutes."]}}